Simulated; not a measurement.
{"formula": "SrMnOSe", "space_group": "P2_1/m", "property": "lattice thermal conductivity", "of": {"temperature_K": 300}, "method": {"name": "the phonons' Boltzmann equation with three-phonon, four-phonon and isotope scattering but none by spins, and wave-like tunnelling between branches, on forces from r²SCAN", "program": "The DFT code, phono3py 4.13 and FourPhonon 1.3, with our own scripts for the force constants", "known_error": "In our test of r²SCAN near 300 K on 44 crystals that are bonded in three dimensions, it lay typically 13% above single crystals' measured values and 50% above polycrystals', and one in ten was off by a factor of 2. None of those was a metal or a magnet, or held hydrogen."}, "notes": ["The crystal is taken as perfectly ordered, and any mixing of its elements on one kind of site, as in a solid solution, would usually lower the conductivity, and greatly if their masses differ widely.", "The conductivity is a mean over directions, for the perfect lattice as it is at 0 K, whether or not that survives to this temperature.", "The force constants were fitted to the forces in 86 randomly displaced supercells, with Born charges found by perturbation theory with PBEsol+U, on the crystal as relaxed in that, with a U of 3.9 eV on Mn.", "The forces are those of the antiferromagnetic state that was calculated, at 0 K. Heat that the spins carry is left out, and so is their scattering of phonons. That scattering would lower the lattice's part, above all where the spins are disordered. In our test at 300 K, MnF₂, MnO and MnTe, and NiO and Fe₂O₃ with a U, came out at 0.7 to 1.4 times their measured conductivities, but Cr₂O₃ at 3.4 times.", "The strongest bonds set the cubic forces' share, which says little of a loosely held atom.", "The carriers' medians are weighted by the heat that each mode carries, and that of the free path needn't be the product of the other two. These medians follow whichever modes still carry the heat, so more scattering can raise them.", "Branches are counted from the lowest at each wavevector.", "The phonons' mesh has 1,377 wavevectors, and a listed mode's share of the heat is that of all its equivalent wavevectors together. The modes nearest Γ also stand for the longer waves that the mesh misses, so their shares, and those of the lowest frequencies, depend on the mesh.", "Tunnelling between branches is in the conductivity, and is left out of the shares of the heat and of the medians.", "The heat capacity and the diffusivity too are the vibrations' alone.", "Wavevectors q are in the reciprocal axes of the conventional cell.", "The remaining notes are on the crystal's structure and ground state.", "r²SCAN can choose the wrong magnetic order, or give one to a crystal that really has none."], "caution": "The crystal's structure or ground state is in some doubt; see the notes after the results.", "structure": {"cell": {"a": 6.951, "b": 4.144, "c": 7.058, "beta": 118.63}, "sites": [["Sr", "2e", 0.1257, 0.25, 0.3666], ["Mn", "2e", 0.5602, 0.25, 0.1704], ["O", "2e", 0.8167, 0.25, 0.4401], ["Se", "2e", 0.6797, 0.25, 0.8797]], "relaxed_in": "r²SCAN", "starting_structure": "a calculated one from the Open Quantum Materials Database"}, "values": {"conductivity_W_per_m_K": 3.6, "conductivity_by_axis_W_per_m_K": {"a": 2.7, "b": 4.7, "c": 2.8}, "principal_conductivities_W_per_m_K": [2.4, 3.8, 4.7], "isotopically_pure_conductivity_W_per_m_K": 3.6, "conductivity_in_100_nm_grains_W_per_m_K": 2.6, "conductivity_by_axis_within_one_100_nm_grain_W_per_m_K": {"a": 1.7, "b": 3.4, "c": 1.9}, "frequency_below_which_heat_is_carried_in_100_nm_grains_cm-1": {"50%": 57, "90%": 135}, "percent_of_heat_by_the_lowest_three_branches_in_100_nm_grains": 63, "lattice_thermal_diffusivity_mm2_per_s": 2.2, "isochoric_heat_capacity_MJ_per_m3_K": 1.67, "heat_carriers": {"median_free_path_nm": 18, "median_speed_km_per_s": 1.9, "median_lifetime_ps": 8.2, "percent_of_heat_capacity_that_carries_half_the_heat": 2.3}, "frequency_below_which_heat_is_carried_cm-1": {"50%": 45, "90%": 115}, "percent_of_heat_by_frequency_cm-1": {"0 to 20": 16, "20 to 40": 27, "40 to 60": 22, "60 to 80": 11, "80 to 100": 8, "100 to 120": 5, "120 to 140": 2, "140 to 160": 1, "160 to 180": 0, "180 to 200": 0, "over 200": 5}, "percent_of_heat_by_branch": {"1": 30, "2": 23, "3": 19, "4": 3, "5": 7, "6": 3, "7 to 24": 14}, "modes_that_carry_the_most_heat": [{"branch": 1, "at": "q = (1/9, 1/17, −1/9)", "equivalent_wavevectors": 4, "frequency_cm-1": 14, "speed_km_per_s": 1.9, "lifetime_ps": 290, "percent_of_heat": 3.2}, {"branch": 1, "at": "q = (1/9, 0, −1/9)", "equivalent_wavevectors": 2, "frequency_cm-1": 10, "speed_km_per_s": 1.7, "lifetime_ps": 520, "percent_of_heat": 2.9}, {"branch": 1, "at": "q = (1/9, 2/17, −1/9)", "equivalent_wavevectors": 4, "frequency_cm-1": 23, "speed_km_per_s": 2.1, "lifetime_ps": 130, "percent_of_heat": 1.3}, {"branch": 1, "at": "q = (0, 0, 1/9)", "equivalent_wavevectors": 2, "frequency_cm-1": 12, "speed_km_per_s": 2.0, "lifetime_ps": 160, "percent_of_heat": 1.3}, {"branch": 3, "at": "q = (0, 0, 1/9)", "equivalent_wavevectors": 2, "frequency_cm-1": 21, "speed_km_per_s": 3.6, "lifetime_ps": 50, "percent_of_heat": 1.2}, {"branch": 3, "at": "q = (0, 1/17, 0)", "equivalent_wavevectors": 2, "frequency_cm-1": 20, "speed_km_per_s": 4.2, "lifetime_ps": 46, "percent_of_heat": 1.2}, {"branch": 2, "at": "q = (0, 1/17, 0)", "equivalent_wavevectors": 2, "frequency_cm-1": 11, "speed_km_per_s": 2.3, "lifetime_ps": 140, "percent_of_heat": 1.1}, {"branch": 2, "at": "q = (1/9, 1/17, 0)", "equivalent_wavevectors": 4, "frequency_cm-1": 16, "speed_km_per_s": 2.3, "lifetime_ps": 63, "percent_of_heat": 1.1}], "heat_capacity_weighted_anharmonic_linewidth_percent_of_frequency": 2.1, "cubic_forces_at_classical_thermal_displacements_percent_of_harmonic": 22, "four_phonon_percent_of_heat_carrying_phonons_scattering": 15, "tunnelling_percent_of_conductivity": 3}, "ground_state": {"method": "r²SCAN", "program": "dft", "energy_above_hull_meV_per_atom": 70, "magnetic_order": "antiferromagnetic"}, "notes_on_the_results": {"notes": ["The direction of the lowest principal value lies 27° from a.", "The conductivity would be 19% higher without four-phonon scattering, and 2% lower in the relaxation-time approximation.", "Our own correction for the longest sound waves, which phono3py's mesh samples poorly, gives 9% of the conductivity.", "The grains' walls are taken to scatter every phonon. The conductivity in grains includes 0.11 W/(m K) of tunnelling, which was calculated again with the walls' scattering added to the modes' widths. The values by axis within one grain include tunnelling.", "By the fitted force constants, the lowest optical mode at Γ is 74 cm⁻¹, with 42% of its kinetic energy on Sr, 40% on Se and 15% on Mn; and the lowest mode of the waves that double the cell, at q = (1/2, 0, 1/2), is 33 cm⁻¹, with 37% of its kinetic energy on Sr, 30% on Se and 25% on Mn. Under 40 cm⁻¹ the fit can be off by tens of cm⁻¹, and can hide a weak instability. A mode can be low because its atoms are heavy, so these shares needn't show which atom is held most loosely.", "A separate calculation of its harmonic spectrum, by frozen waves, found no imaginary mode at its own wavevectors.", "The remaining notes are on the crystal's structure and ground state.", "The crystal's relaxation began in space group P4/nmm with 8 atoms in the primitive cell, and didn't keep that symmetry.", "The pattern of the opposed spins is in doubt, since the order that was lowest in rougher runs seems to lack a change of structure by which the ground state gained.", "Without a U, the gap in r²SCAN of a compound with moments on an open d shell can be several times too narrow."]}, "run_times": {"this_property": ["Drawing of randomly displaced supercells: 2 s on 4 vCPUs (AMD EPYC).", "r²SCAN single point, 88 runs (spin-polarised): from 12 s (48 atoms, 3 k-points) to 54 s (80 atoms, 6 k-points) on 16 vCPUs (AMD EPYC), summing to 34 min.", "r²SCAN single point, 2 runs (48 atoms, 2 k-points, spin-polarised): 25 s each on 4 vCPUs (AMD EPYC).", "PBEsol+U single point, 2 runs (spin-polarised): 15 s (16 atoms, 24 k-points) and 32 s (8 atoms, 224 k-points) on 4 vCPUs (AMD EPYC).", "PBEsol+U single point (16 atoms, 135 k-points, spin-polarised): 17 s on 16 vCPUs (AMD EPYC).", "PBEsol+U relaxation (16 atoms, 24 k-points, spin-polarised, 6 steps): 19 s on 16 vCPUs (AMD EPYC).", "PBEsol+U single point with band energies (8 atoms, 224 k-points, bands at 113 k-points, spin-polarised): 17 s on 16 vCPUs (AMD EPYC).", "PBEsol+U single point with band energies (8 atoms, 224 k-points, bands at 21 k-points, spin-polarised): 35 s on 4 vCPUs (AMD EPYC).", "PBEsol+U DFPT permittivity and Born charges with their ground state (8 atoms, 96 k-points, further k-points of its own for the field's response, spin-polarised): 48 s on 16 vCPUs (AMD EPYC).", "phono3py and FourPhonon, phonon Boltzmann transport with three-phonon scattering and randomly sampled four-phonon processes, after a fit of force constants to given forces (8 atoms, 1,377 three-phonon q-points): 6.6 min on 16 vCPUs (AMD EPYC).", "Together these used 11 vCPU-hours."]}}